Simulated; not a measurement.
{"formula": "Ba3ZnIr2O9", "space_group": "P6_3/mmc", "property": "relaxed structure and formation energy", "method": {"name": "r²SCAN", "program": "Our DFT code, and our DFT code for spin–orbit coupling, in r²SCAN's locally collinear form", "known_error": "On oxides and halides in our tests, it missed measured formation enthalpies by 0.07 eV per atom and volumes by 1% on average. Its competing phases and elements may have used any of our builds. Put on one zero, their energies agreed within 0.13 meV per atom in nine of ten, but about one magnetic run in fifty ended in another state."}, "notes": ["A learned potential took the relaxation's first steps, and DFT finished it. No distortion of lower symmetry was looked for, except any that an order of spins or orbitals brings, so the crystal may be unstable against one.", "The values with spin–orbit coupling rest on a further run, with no atom moved and the spins started along c. All the others leave it out. In our tests on six compounds, our DFT code and VASP differed by 0.01 eV per atom on average in the coupling's effect on the formation energy.", "The hull is built from a list of measured and predicted phases of these elements, in the same method. Most of those were relaxed by a learned potential and then loosely by DFT, which in a few left the potential's cell as it was.", "In our tests the cohesive energies of 22 transition metals missed by 0.4 eV per atom on average, and a compound carries its elements' errors in proportion.", "A label such as Ba1 counts that element's sites, in the structure's order.", "The formation energy is relative to bcc Ba, hcp Zn, fcc Ir and O₂ molecules.", "Our list of phases has no other structure of this formula, so none was compared.", "The relaxed crystal is itself among the listed phases, one from the Materials Project.", "Its gap is called direct or indirect in the zone of the magnetic cell, which is twice as large as the crystal's primitive cell and folds its bands.", "Its two gaps alone don't show whether spin–orbit coupling has inverted the bands.", "The magnetic orders were compared without spin–orbit coupling, which is strong on Ir, and can change which is lowest.", "r²SCAN can choose the wrong magnetic order, or give one to a crystal that really has none."], "caution": "Some of these results are doubtful; see the notes after them.", "values": {"formation_energy_eV_per_atom": -1.936, "energy_above_hull_meV_per_atom": 9, "cohesive_energy_eV_per_atom": 5.1, "band_gap_eV": 0.07, "gap_is_direct": false, "least_direct_gap_eV": 0.1, "density_g_per_cm3": 8.16, "volume_Å3_per_atom": 13.64, "magnetic_order": "antiferromagnetic", "kind_of_order_is_decided_in_this_method": true, "net_moment_μB_per_formula_unit": 0.0, "formation_energy_with_spin_orbit_eV_per_atom": -1.948, "band_gap_with_spin_orbit_eV": 0.06, "dimensions_of_bonding": 3, "is_polar": false, "nearest_neighbours_Å": {"Ir–O": 1.94, "Zn–O": 2.1, "Ba–O": 2.87}, "neighbours": {"Ba1": "12 O (6 at 2.88 and 6 at 2.93 Å) [BaO₁₂ anticuboctahedron]", "Ba2": "12 O (3 at 2.87, 6 at 2.88 and 3 at 2.95 Å) [BaO₁₂ cuboctahedron]", "Zn": "6 O at 2.10 Å [ZnO₆ octahedron]", "Ir": "6 O (3 at 1.94 and 3 at 2.02 Å) [IrO₆ octahedron, angles 84 to 92°]", "O1": "2 Ir at 2.02 Å (78° apart) and 4 Ba (2 at 2.88 and 2 at 2.95 Å)", "O2": "1 Ir at 1.94 Å, 1 Zn at 2.10 Å (Ir–O–Zn 180°) and 4 Ba (1 at 2.87, 2 at 2.88 and 1 at 2.93 Å)"}, "shortest_distances_of_other_pairs_Å": {"Ir–Ir": 2.54, "Ba–Ir": 3.47, "Ba–Zn": 3.53}, "lowest_mixture_of_other_formulas": [{"formula": "Ba2ZnIrO6", "space_group": "Fm-3m", "share_of_atoms": 0.667, "formation_energy_eV_per_atom": -2.004, "structure_is_from": "Alexandria"}, {"formula": "BaIrO3", "space_group": "Pnma", "share_of_atoms": 0.333, "formation_energy_eV_per_atom": -1.826, "structure_is_from": "our own calculations"}], "energy_above_that_mixture_meV_per_atom": 9}, "structure": {"cell": {"a": 5.764, "c": 14.219}, "sites": [["Ba", "2b", 0, 0, 0.25], ["Ba", "4f", "1/3", "2/3", 0.0837], ["Zn", "2a", 0, 0, 0], ["Ir", "4f", "1/3", "2/3", 0.6607], ["O", "6h", 0.51, 0.02, 0.25], ["O", "12k", 0.1729, 0.3458, 0.5835]], "relaxed_in": "r²SCAN", "before_relaxation": {"source": "a calculated one from the Materials Project", "space_group": "P6_3/mmc", "cell": {"a": 5.86, "c": 14.478}, "sites": [["Ba", "2b", 0, 0, 0.25], ["Ba", "4f", "1/3", "2/3", 0.0872], ["Zn", "2a", 0, 0, 0], ["Ir", "4f", "1/3", "2/3", 0.6566], ["O", "6h", 0.515, 0.03, 0.25], ["O", "12k", 0.1711, 0.3422, 0.5829]]}}, "notes_on_the_results": {"notes": ["Through its 12 O, Ba1 shares faces with 6 Ba, 2 Zn and 6 Ir, and corners with 12 Ba. Through its 12 O, Ba2 shares faces with 7 Ba, 3 Zn and 4 Ir, and corners with 9 Ba and 3 Ir. Through its 6 O, Zn shares faces with 8 Ba, and corners with 6 Ir. Through its 6 O, Ir shares faces with 7 Ba and 1 Ir, and corners with 3 Ba and 3 Zn.", "The BaIrO₃ in the mixture lies 11 meV per atom below a measured form, which is in space group C2/m (COD 4124001).", "Without a U, the gap in r²SCAN of a compound with moments on an open d shell can be several times too narrow.", "By the formula's charges, its Ir has four 5d electrons, and in an octahedron spin–orbit coupling usually leaves such an ion with no moment (J = 0). So the real crystal may well have no moments on Ir, and no order of them. In our tests K₂OsBr₆ and Ba₂YIrO₆ kept their moments even with the coupling, though both are really non-magnetic (Warzanowski et al., doi:10.1103/PhysRevB.108.125120, 2023; and Hammerath et al., arXiv:1707.06027, 2017).", "The two runs' gaps are 0.06 eV with the coupling and 0.07 eV without it. With the coupling, single spins ended up to 88° from their starting order and axis, so its changes include that.", "With spin–orbit coupling, Ir's spin density can point many ways within each atom, and r²SCAN has no unique form for that. The run with it takes the locally collinear form, which follows the spin's direction at each point. The gap and Ir's spin can depend strongly on that choice, and on the code. The projected form, which is our DFT code's default and takes only the spin along one axis, tends to give narrower gaps, and the multicollinear form wider ones. None is known to be the most accurate. We haven't tested this form's energies or densities of states against another code."]}, "run_times": {"relaxation_and_ground_state": ["The learned potential PET-MAD, first guess at the structure, which DFT may not use (30 atoms): 13 s on 4 vCPUs (AMD EPYC).", "Our DFT code, r²SCAN single point, 3 runs (30 atoms): from 16 s (108 k-points, light settings) to 26 s (32 k-points, spin-polarised) on 4 vCPUs (AMD EPYC), summing to 64 s.", "Our DFT code, r²SCAN single point, 17 runs (spin-polarised): from 12 s (30 atoms, 108 k-points, light settings) to 2.9 min (60 atoms, 200 k-points) on 16 vCPUs (AMD EPYC), summing to 10 min.", "Our DFT code, r²SCAN relaxation, 3 runs (spin-polarised): from 27 s (30 atoms, 147 k-points, 5 steps) to 50 s (60 atoms, 48 k-points, 4 steps) on 16 vCPUs (AMD EPYC), summing to 1.9 min.", "Our DFT code, r²SCAN single point with band energies, 3 runs (60 atoms, 200 k-points, spin-polarised): from 2.2 min (bands at 7 k-points) to 4.7 min (bands at 91 k-points) on 16 vCPUs (AMD EPYC), summing to 9.6 min.", "Our DFT code, r²SCAN single point with band energies (60 atoms, 36 k-points, bands at 13 k-points, spin-polarised): 38 s on 16 vCPUs (Intel Xeon).", "Our DFT code, r²SCAN+SOC single point with band energies (60 atoms, 36 k-points, bands at 13 k-points, with a search for the band edges over many further k-points): 10 min on 16 vCPUs (Intel Xeon).", "Together these used 8.8 vCPU-hours."]}}